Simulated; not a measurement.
{"formula": "LaAgTiO4", "space_group": "P4/nmm", "property": "pair of antisites", "of": {"defect": "Ag and La on each other's sites", "charge": 0}, "method": {"name": "r²SCAN supercell, relaxed in a fixed cell", "program": "dft", "known_error": "It wasn't checked against measurement; in our tests larger cells changed it by up to 0.52 eV, and may change it by more where the two atoms aren't neighbours or leave their sites."}, "notes": ["Two nearby atoms of unlike elements, from among Ag, La and Ti, were exchanged in a supercell of 112 atoms that repeats every 10.5 Å, and all atoms were relaxed in the fixed cell.", "Only the neutral defect was calculated, though in a crystal with a gap a charged one may cost less.", "The remaining notes are on the crystal's structure and ground state.", "r²SCAN puts Cu's and Ag's filled d levels too high, so such a compound's gap is typically 0.8 to 1.5 eV too narrow, and can close."], "values": {"energy_to_exchange_two_nearby_atoms_eV": 1.31}, "structure": {"origin_choice": 2, "cell": {"a": 3.717, "c": 13.532}, "sites": [["Ag", "2c", 0.25, 0.25, 0.0759], ["La", "2c", 0.25, 0.25, 0.3923], ["Ti", "2c", 0.25, 0.25, 0.7739], ["O", "2c", 0.25, 0.25, 0.5692], ["O", "2c", 0.25, 0.25, 0.9046], ["O", "4f", 0.75, 0.25, 0.2649]], "relaxed_in": "r²SCAN", "starting_structure": "a measured one from the Crystallography Open Database"}, "ground_state": {"method": "r²SCAN", "program": "dft", "energy_above_hull_meV_per_atom": 83, "magnetic_order": "none"}, "notes_on_the_results": {"notes": ["The cheapest pair is Ag–La (4.28 Å), whose exchange takes 1.31 eV.", "The mean distance to the atoms that were nearest to each site goes from 2.32 to 2.41 Å with La on Ag's site (1 O) and from 2.58 to 2.78 Å with Ag on La's site (9 O, which end at 2.36 to 3.41 Å). Those atoms are each site's nearest before the swap, and needn't be so afterwards. The distances that shorten by 0.4 Å or more, to under 3.6 Å, are 1 La–O from 3.16 to 2.48 Å and 1 Ag–O from 3.16 to 2.39 Å. One O atom moves by 0.8 Å.", "The crystal's gap in r²SCAN is 1.93 eV, and the swap leaves 2.0 electrons in it, about 0.5 eV above the valence band. Further filled levels lie up to about 0.1 eV above the valence band.", "A learned potential (PET-OMat) gave DFT its first guesses. It also pushed the atoms around this pair to look for other minima, and the lowest that it reached in that way led DFT to the form that counts. Also relaxed: Ag–La (4.28 Å) from its first guess, 0.04 eV higher; Ag–Ti (3.32 Å) from a pushed guess, 0.82 eV higher; Ag–Ti (3.32 Å) from its first guess, 0.94 eV higher. A further pair was relaxed only with that potential, which puts La–Ti (3.46 Å) higher, though it can misrank them."]}, "run_times": {"this_property": ["The learned potential PET-OMat, relaxations of a supercell with an antisite pair (112 atoms, 3 defect positions): 2.9 min on 16 vCPUs (AMD EPYC).", "r²SCAN relaxation in a fixed cell, 5 runs (112 atoms, 4 k-points): from 24 s (6 steps) to 73 s (7 steps) on 16 vCPUs (AMD EPYC), summing to 4.5 min.", "r²SCAN single point, 10 runs (112 atoms): from 33 s (4 k-points, spin-polarised) to 1.9 min (18 k-points) on 16 vCPUs (AMD EPYC), summing to 9.8 min.", "r²SCAN single point, 2 runs (14 atoms): 8 s (32 k-points) and 12 s (144 k-points) on 4 vCPUs (AMD EPYC).", "Together these used 4.6 vCPU-hours.", "Its runs, timed or not, include those on the perfect crystal."]}}